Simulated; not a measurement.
{"formula": "La4Fe2Sn5", "space_group": "P-1", "property": "Bader charges", "method": {"name": "r²SCAN, with Bader's analysis of the density", "program": "our DFT code", "known_error": "In our tests on over 100 crystals, our DFT code's and VASP's mean charges of an element differed by 0.01 e in the median, and by about 0.3 e at most, in perchlorates, where our DFT code's match a calculation with all the electrons."}, "notes": ["Sites are numbered by element in the order of the structure's list, and are given only where an element's atoms differ by 0.05 e or more.", "A Bader charge is not an oxidation state: in a salt it's usually smaller, and in an alloy it also counts how the atoms share the space.", "Our own script averages the atoms' charges, and gives any maximum of the density on a bond between two like atoms of a non-metal or metalloid to those atoms.", "Electrons between the atoms, as in an electride, count as an atom's unless the density has a maximum there.", "The values leave out spin–orbit coupling.", "The remaining notes are on the crystal's structure and ground state.", "r²SCAN puts the magnetic metals Cr, Fe and Co too low in energy beside many of their compounds, so one that has been made can seem unstable, most of all where that element is among its competing phases.", "r²SCAN can give a metal moments that are too large, or that the real one lacks, and can choose the wrong order."], "values": {"mean_charges_e": {"La": 1.36, "Fe": -0.18, "Sn": -1.01}, "charges_of_unlike_sites_e": {"Sn1": -0.8, "Sn2": -0.79, "Sn3": -1.34}, "mean_basin_volumes_Å3": {"La": 25.6, "Fe": 16.8, "Sn": 33.0}}, "structure": {"cell": {"a": 4.718, "b": 7.775, "c": 8.907, "alpha": 84.32, "beta": 75.08, "gamma": 72.42}, "sites": [["La", "2i", 0.0545, 0.5968, 0.2784], ["La", "2i", 0.3354, 0.0467, 0.282], ["Fe", "2i", 0.197, 0.692, 0.8621], ["Sn", "1a", 0, 0, 0], ["Sn", "2i", 0.3637, 0.3282, 0.9759], ["Sn", "2i", 0.3697, 0.6978, 0.5551]], "relaxed_in": "r²SCAN", "starting_structure": "a guess, made by putting other elements into a known structure and scaling its cell"}, "ground_state": {"method": "r²SCAN", "program": "our DFT code", "energy_above_hull_meV_per_atom": 109, "magnetic_order": "antiferromagnetic"}, "notes_on_the_results": {"notes": ["The remaining notes are on the crystal's structure and ground state.", "The crystal's relaxation began in space group C2/m with 11 atoms in the primitive cell, and didn't keep that symmetry."]}, "run_times": {"this_property": ["Our DFT code, r²SCAN single point with Bader charges (22 atoms, 200 k-points, spin-polarised): 3.9 min on 16 vCPUs (AMD EPYC)."]}}